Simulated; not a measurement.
{"formula": "BaZn2Si2O7", "space_group": "Cmcm", "property": "point defect", "of": {"defect": "interstitial H"}, "method": {"name": "r²SCAN supercell at one k-point, searched from several starting structures in PBEsol, relaxed in VASP, given its energies by single points in our DFT code, corrected for its size, and set against HSE06's band edges", "program": "VASP 6.6.1 for the supercells' structures, with our DFT code for their energies, our DFT code for the band edges and the permittivity, and pydefect 0.10.1 for the correction", "known_error": "Hydrogen's levels were 0.07 eV from measured ones on average in eight semiconductors, though in wide gaps it came out deep where a shallow state is also seen; formation energies were 0.5 eV off for Schottky and Frenkel pairs, nearly all in halides, and a like calculation of neutral oxygen vacancies was 0.8 eV off. All those tests but the oxygen vacancies' had VASP's energies for the supercells, and not our DFT code's. The cells weren't relaxed again in our DFT code, which would usually change the energies only slightly."}, "notes": ["Charges from +1 to −1 were calculated, in a supercell of 72 atoms whose images lie 10.1 Å apart. There, at one mean-value k-point, away from Γ, VASP relaxed eleven defect structures with PBEsol, and then, with r²SCAN, the best at each charge that the defect held. A relaxation stops, often at its first step in the second functional, once it is predicted to gain under 4 meV more in the first or 8 meV in the second, and that gain is counted. One that runs out of steps may have up to 50 meV left. The size correction (after Kumagai and Oba) uses a static permittivity of 8.1 to 10.4 by axis.", "Only its likeliest places were calculated, so a lower one may have been missed. Only the nearest neighbours are listed, so longer bonds may be left out. HSE06 often makes so wide a gap too narrow, by a few tenths of an eV or, in the widest, by over 2 eV, so levels may lie further from one edge or both than is given, and one just inside the true gap may be missed. The edges' error also passes into the formation energies of charged states, and of those with a shallow or localised carrier.", "The remaining notes are on the crystal's structure and ground state.", "The gap in r²SCAN is typically 20 to 30% too narrow, by our tests."], "caution": "Some of these results are doubtful; see the notes after them.", "values": {"host_band_gap_eV": 5.27, "stable_charges": [1, -1], "transition_levels": [{"charges": "+1/-1", "above_valence_band_eV": 4.07, "below_conduction_band_eV": 1.2}], "formation_energy_with_fermi_level_at_valence_band_top_eV": {"+1": -2.0, "-1": 6.13}, "formation_energy_with_fermi_level_in_mid_gap_eV": 0.64, "growth_for_these_energies": {"favours_the_defect": "most", "chemical_potentials_from_elements_at_0_K_eV": {"H": -0.71}, "in_equilibrium_with": ["H₂ gas at 1000 K and 1 bar"]}}, "structure": {"cell": {"a": 12.96, "b": 7.838, "c": 6.625}, "sites": [["Ba", "4c", 0, 0.2335, 0.25], ["Zn", "8e", 0.2747, 0, 0], ["Si", "8g", 0.1187, 0.7962, 0.25], ["O", "4c", 0, 0.881, 0.25], ["O", "8g", 0.1929, 0.9663, 0.25], ["O", "16h", 0.1317, 0.3104, 0.5445]], "relaxed_in": "r²SCAN", "starting_structure": "a calculated one from the Materials Project"}, "ground_state": {"method": "r²SCAN", "program": "our DFT code", "energy_above_hull_meV_per_atom": 0, "magnetic_order": "none"}, "notes_on_the_results": {"notes": ["Aligned by the mean electrostatic potential, HSE06's valence-band top lies 0.90 eV below r²SCAN's, and its conduction-band bottom 0.37 eV above r²SCAN's, whose gap is 4.00 eV with the supercell's settings. Unless it is said below, a deep level stays put while those edges move, so its depth changes by that edge's shift.", "The formation energies and levels are from single points in our DFT code with r²SCAN, at the same k-point, on the structures that VASP relaxed: the perfect cell's and the defect's at charges of +1, 0 and −1, and also as the trapped electron distorts it. The elements' energies are our DFT code's too, as the chemical potentials are. The structures, the spins and the orbitals that decide which states count are VASP's. So are r²SCAN's own gap and band edges above.", "The level (+1/−1) takes more than one electron at once (negative U), and there the charge 0 lies 0.99 eV higher with its electron self-trapped (and its self-interaction taken out).", "At a charge of +1, it has 1 O at 1.05 Å. At a charge of −1, it has 1 Si at 1.63 Å.", "These further numbers aren't settled. The distortion that traps the electron costs 1.94 eV, so that its light would peak at 3.11 eV.", "With the Fermi level at the valence-band top, the formation energy is 3.06 eV at a charge of 0. By these runs that charge is never stable.", "H₂ is taken as no richer than at 1000 K and 1 bar, and all else is at 0 K. Steam and hydrogen's other gaseous compounds are counted only as solids at 0 K, so in a crystal that hydrogen reduces easily the true formation energy is higher. With the Fermi level less than 2.00 eV above the valence-band top its energy is below zero, so it would form until it had pushed the Fermi level back.", "The remaining notes are on the crystal's structure and ground state.", "The crystal's relaxation began in space group Cmc2_1 with 24 atoms in the primitive cell, and ended within 0.03 Å of the higher symmetry of space group Cmcm."]}, "run_times": {"this_property": ["Our DFT code, r²SCAN single point, 6 runs: from 12 s (24 atoms, 36 k-points) to 41 s (73 atoms, 1 k-point, spin-polarised) on 4 vCPUs, summing to 2.4 min.", "Our DFT code, HSE06 single point with band energies (24 atoms, 3×3×3 k-mesh, bands at 1 k-point): 62 s on 16 vCPUs (AMD EPYC).", "Our DFT code, r²SCAN single point with band energies, 2 runs (24 atoms, 64 k-points): 19 s (bands at 4 k-points) and 45 s (bands at 13 k-points) on 4 vCPUs.", "Our DFT code, r²SCAN DFPT Γ-point phonons, permittivity and Born charges with their ground state (24 atoms, 36 k-points, further k-points of its own for the field's response): 44 s on 16 vCPUs (AMD EPYC).", "pydefect, finite-size charge corrections, 15 runs: 2 to 5 s each on 4 vCPUs, summing to 46 s.", "Its runs, timed or not, include those on the perfect crystal, and any on an element, but not those behind its hull of competing phases."]}}